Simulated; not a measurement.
{"formula": "Cs2NaCoF6", "space_group": "C2/m", "property": "orbital make-up of the electronic states", "method": {"name": "r²SCAN+U (U = 2.3 eV on Co), with Löwdin's projections of the states", "program": "our DFT code", "known_error": "In our tests on eleven compounds of Cr to Ni, VASP's U, which acts on other orbitals than our DFT code's, gave the d states 1 to 9 points more of the valence edge, in one made the lowest empty state another band's, and moved the d states' centre up by up to 0.4 eV and the anion's p down by up to 0.6 in the five where those were compared, while another choice of orbitals often changes a share by 10 to 60% of itself."}, "notes": ["Our DFT code projects the states on free atoms' orbitals, made orthogonal by Löwdin's method, and our own script averages over energy, so counts and shares are approximate.", "A shell's centre is the mean energy of the middle 80% of its filled states, over all its element's atoms, and its marks are the means around their 10% and 90% points. Its count includes its share of the bonds, so a formally empty shell has one too.", "What a shell has below the lowest energy that is counted, as in the 2s bands of N, O and F, is left out, so its count can be short.", "Energies are from the valence-band top, and states are counted down to −12 eV, or −17 for Cs 5p. A shell may have gaps between its marks, so its centre is a mean and needn't be a level. Weight in a distant band can pull a mark far out, and the centre too.", "The U lowers the filled states of the shell that it acts on and raises the empty ones, so these figures depend on its size.", "The shares of the highest filled and the lowest empty state are means over any states that are degenerate with them. Those within 0.3 eV can differ, since a flatter band nearby can outweigh that state.", "The rest of the states lies in shells that aren't named, such as most elements' outer s, or in no orbital, as between the atoms. Most metals' empty p shells aren't projected on, so their neighbours' counts and shares take in part of that weight.", "The empty d shell of Cs isn't projected on, so the other atoms' shares take in part of that weight.", "These states are calculated without spin–orbit coupling, which would split Cs 5p.", "The remaining notes are on the crystal's structure and ground state.", "In our tests on five chlorides and bromides, the gap in r²SCAN with a U was up to 1.5 eV too narrow. We have tested no fluoride, whose gap may be several eV too narrow.", "r²SCAN+U can choose the wrong magnetic order, or give one to a crystal that really has none.", "With a U, an order of the d orbitals can distort a crystal far more than it really does."], "caution": "The crystal's structure or ground state is in some doubt; see the notes after the results.", "structure": {"cell": {"a": 10.819, "b": 6.239, "c": 10.679, "beta": 109.71}, "sites": [["Cs", "4i", 0.1302, 0, 0.3828], ["Cs", "4i", 0.2811, 0, 0.848], ["Na", "4i", 0.4056, 0, 0.2111], ["Co", "2a", 0, 0, 0], ["Co", "2d", 0, 0.5, 0.5], ["F", "4i", 0.1864, 0, 0.1093], ["F", "4i", 0.3947, 0, 0.6166], ["F", "8j", 0.0361, 0.2223, 0.8929], ["F", "8j", 0.1066, 0.2843, 0.6132]], "relaxed_in": "r²SCAN+U (U = 2.3 eV on Co)", "starting_structure": "a calculated one from the Materials Project"}, "values": {"filled_shells": {"Cs 5p": {"electrons_per_atom": 5.9, "centre_eV": -4.95, "lower_mark_eV": -5.3, "upper_mark_eV": -3.5}, "Co 3d": {"electrons_per_atom": 6.6, "centre_eV": -4.24, "lower_mark_eV": -6.2, "upper_mark_eV": -0.3}, "F 2p": {"electrons_per_atom": 5.7, "centre_eV": -1.78, "lower_mark_eV": -3.7, "upper_mark_eV": -0.8}}, "shares_within_0.3_eV_of_the_valence_band_top_percent": {"F 2p": 60, "Co 3d": 38, "the rest": 2}, "shares_within_0.3_eV_of_the_conduction_band_bottom_percent": {"Co 3d": 86, "F 2p": 14, "the rest": 1}, "shares_of_the_highest_filled_state_percent": {"Co 3d": 56, "F 2p": 41, "the rest": 3}, "shares_of_the_lowest_empty_state_percent": {"Co 3d": 85, "F 2p": 14, "the rest": 2}, "other_spins_edge_below_the_valence_band_top_eV": 0.03, "other_spins_edge_above_the_conduction_band_bottom_eV": 4.69, "top_and_bottom_have_opposite_spins": false}, "ground_state": {"method": "r²SCAN+U", "program": "our DFT code", "energy_above_hull_meV_per_atom": 0, "magnetic_order": "ferromagnetic", "kind_of_order_is_decided_in_this_method": false}, "notes_on_the_results": {"notes": ["The highest energy at which Cs 5p holds most of the states is −4.52 eV, and the next band begins 0.20 eV above that.", "The remaining notes are on the crystal's structure and ground state.", "The crystal's structure is within 0.1 Å of space group R-3m.", "The crystal's relaxation began in space group R-3m with 20 atoms in the primitive cell, and didn't keep that symmetry.", "The magnetic order is undecided, since the lowest states are too close to rank with confidence.", "The electrons with a U may settle in several states, and this is the lowest that a search found in this cell."]}, "run_times": {"this_property": ["Our DFT code, r²SCAN+U single point with density of states (20 atoms, 75 k-points, 726-point k-mesh for the density of states, spin-polarised): 92 s on 16 vCPUs (AMD EPYC)."]}}